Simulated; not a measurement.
{"formula": "Sr2BiSbO6", "space_group": "C2/m", "property": "phonon spectrum", "method": {"name": "harmonic phonons by finite displacements in r²SCAN", "program": "Our DFT code for the forces and phonopy 4.13 for the interpolation, with our own scripts for the force constants and sums", "known_error": "In our tests of r²SCAN, 11 of 136 crystals with a measured structure had an imaginary mode, and in 7 crystals whose lowest mode was at 20i to 73i cm⁻¹, VASP's lay within 9 cm⁻¹ of it."}, "notes": ["The force constants are from frozen waves at 6 distinct wavevectors, on a superlattice that is at least 11 Å across.", "The LO–TO splitting is from Born charges and ε∞ found by perturbation theory in our DFT code with r²SCAN.", "The zone's boundary is listed only where a wave doubles the cell.", "The dispersion's lines are in the reciprocal axes of the conventional cell, and run from Γ up to the wave that doubles the primitive cell. A point with * is interpolated, which is least sure for the lowest branches, and can make a real mode imaginary. At ζ = 0 the longitudinal modes have their shift for that direction.", "A negative frequency is an imaginary one.", "Wavevectors q are in the reciprocal axes of the conventional cell.", "The vibrations are calculated without spin–orbit coupling, which can shift them with such heavy atoms.", "The remaining notes are on the crystal's structure and ground state.", "With spin–orbit coupling a gap in r²SCAN is usually too narrow, so it needn't be nearer the real one than the gap without."], "caution": "Some of these results are doubtful; see the notes after them.", "values": {"has_imaginary_modes": true, "most_imaginary_frequency_cm-1": -80, "most_imaginary_at": "q = (1, 0, 0)", "highest_frequency_cm-1": 692, "optical_frequencies_at_gamma_cm-1": [74, 85, 109, 123, 134, 138, 142, 150, 153, 166, 179, 216, 238, 263, 297, 311, 318, 338, 360, 372, 400, 504, 518, 522, 540, 543, 683], "frequencies_at_zone_boundary_cm-1": {"q = (1, 0, 0)": [-80, 61, 63, 72, 93, 106, 112, 119, 121, 130, 135, 137, 162, 199, 244, 247, 278, 278, 318, 338, 361, 363, 404, 422, 504, 518, 540, 544, 628, 687], "q = (0, 0, 1/2)": [-57, 53, 59, 85, 88, 90, 119, 120, 134, 143, 169, 170, 177, 187, 219, 224, 275, 313, 319, 338, 344, 357, 378, 431, 438, 446, 579, 588, 665, 682], "q = (1, 0, 1/2)": [-47, 47, 74, 78, 94, 98, 112, 126, 147, 157, 163, 173, 183, 193, 205, 208, 288, 299, 324, 336, 348, 367, 400, 425, 427, 441, 576, 586, 665, 685], "q = (1/2, 1/2, 0)": [5, 50, 74, 87, 90, 109, 124, 136, 147, 155, 158, 174, 185, 187, 214, 243, 287, 297, 338, 340, 362, 365, 378, 405, 419, 445, 573, 598, 663, 683], "q = (1/2, 1/2, 1/2)": [58, 59, 82, 91, 98, 98, 105, 109, 129, 136, 144, 162, 174, 204, 231, 236, 260, 285, 333, 342, 345, 351, 412, 412, 507, 524, 531, 537, 655, 676]}, "dispersion_cm-1": {"(ζ, 0, 0)": {"ζ = 0": [0, 0, 0, 74, 85, 109, 124, 134, 140, 142, 153, 166, 179, 212, 216, 238, 263, 299, 311, 337, 360, 372, 400, 400, 518, 522, 540, 541, 643, 683], "ζ = 1/2*": [-63, 55, 75, 80, 82, 104, 113, 117, 130, 146, 150, 162, 185, 198, 228, 236, 264, 297, 318, 352, 354, 380, 382, 412, 484, 513, 538, 542, 655, 686], "ζ = 1": [-80, 61, 63, 72, 93, 106, 112, 119, 121, 130, 135, 137, 162, 199, 244, 247, 278, 278, 318, 338, 361, 363, 404, 422, 504, 518, 540, 544, 628, 687]}, "(0, ζ, 0)": {"ζ = 0": [0, 0, 0, 74, 109, 116, 123, 134, 138, 150, 153, 166, 178, 179, 228, 254, 263, 297, 318, 338, 360, 369, 372, 400, 503, 522, 540, 543, 668, 683], "ζ = 1/2*": [41, 55, 71, 75, 103, 107, 120, 122, 143, 145, 159, 182, 184, 185, 220, 245, 276, 296, 315, 346, 346, 383, 384, 399, 448, 493, 508, 608, 666, 686], "ζ = 1": [-80, 61, 63, 72, 93, 106, 112, 119, 121, 130, 135, 137, 162, 199, 244, 247, 278, 278, 318, 338, 361, 363, 404, 422, 504, 518, 540, 544, 628, 687]}, "(0, 0, ζ)": {"ζ = 0": [0, 0, 0, 74, 85, 109, 124, 134, 142, 143, 153, 158, 166, 216, 220, 238, 263, 300, 311, 328, 360, 372, 400, 409, 518, 522, 525, 540, 663, 683], "ζ = 1/4*": [-17, 46, 57, 84, 91, 109, 111, 121, 134, 144, 145, 164, 166, 214, 222, 239, 255, 305, 312, 335, 352, 366, 396, 424, 461, 467, 565, 577, 661, 686], "ζ = 1/2": [-57, 53, 59, 85, 88, 90, 119, 120, 134, 143, 169, 170, 177, 187, 219, 224, 275, 313, 319, 338, 344, 357, 378, 431, 438, 446, 579, 588, 665, 682]}}, "density_of_states": {"bin_width_cm-1": 40, "percent_of_modes": [1, 9, 12, 12, 10, 6, 4, 5, 10, 5, 5, 3, 3, 3, 3, 0, 4, 2], "percent_imaginary": 1.2}, "mean_frequency_cm-1": null, "zero_point_energy_meV_per_atom": null, "vibrational_entropy_J_per_K_mol_atoms": null, "isochoric_heat_capacity_J_per_K_mol_atoms": null}, "structure": {"cell": {"a": 10.149, "b": 5.91, "c": 5.977, "beta": 124.51}, "sites": [["Sr", "4i", 0.246, 0, 0.7297], ["Bi", "2a", 0, 0, 0], ["Sb", "2d", 0, 0.5, 0.5], ["O", "4i", 0.2732, 0, 0.173], ["O", "8j", 0.0576, 0.2641, 0.3309]], "relaxed_in": "r²SCAN", "starting_structure": "a calculated one from the Alexandria database"}, "ground_state": {"method": "r²SCAN", "program": "our DFT code", "energy_above_hull_meV_per_atom": 18, "magnetic_order": "none"}, "notes_on_the_results": {"notes": ["There are imaginary modes at 3 of the 6 wavevectors that were calculated. The lowest calculated mode is 80i cm⁻¹ at the zone-boundary point q = (1, 0, 0). It has 50% of its kinetic energy on O and 50% on Sr. O moves furthest. So the crystal would distort at 0 K, unless zero-point motion prevents it. Heat can make such a structure stable, which harmonic phonons can't show.", "The optical frequencies at Γ are without the shift of the longitudinal modes, which takes none above the highest.", "The sums over the modes don't count as values, since they need every mode to be real. With every imaginary mode, which is 1.2% of all, taken as a real one of the same size, the sums over the zone give a mean frequency of 276 cm⁻¹, a zero-point energy of 51.3 meV per atom, and at 298 K an entropy of 26.6 and a heat capacity of 20.9 J/(K·mol of atoms). The lowest gap in the spectrum runs from 608 to 628 cm⁻¹.", "The remaining notes are on the crystal's structure and ground state.", "Another structure of this formula, one from Alexandria in space group P2_1/c, lies 13 meV per atom below the crystal.", "Without spin–orbit coupling, a wide gap in r²SCAN of an oxide of Bi is typically within about 10% of the measured edge of absorption."]}, "run_times": {"this_property": ["Our DFT code, r²SCAN single point, 23 runs (10 atoms, 128 k-points): 10 to 20 s each on 4 vCPUs (AMD EPYC), summing to 6.6 min.", "Our DFT code, r²SCAN single point, 62 runs (20 atoms, 64 k-points): 9 to 17 s each on 16 vCPUs, summing to 13 min.", "Our DFT code, r²SCAN DFPT permittivity and Born charges with their ground state (10 atoms, 4×4×4 k-mesh, further k-points of its own for the field's response): 11 s on 16 vCPUs (AMD EPYC).", "phonopy, phonon spectrum and thermal properties from given force constants (10 atoms): 4 s on 4 vCPUs (AMD EPYC).", "phonopy, phonon density of states from given force constants (10 atoms): 2 s on 4 vCPUs (AMD EPYC).", "phonopy, phonon dispersion from given force constants (10 atoms): 2 s on 4 vCPUs (AMD EPYC).", "Together these used 3.9 vCPU-hours."]}}